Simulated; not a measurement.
{"formula": "LiTiSi2O6", "space_group": "C2/c", "property": "relaxed structure and formation energy", "method": {"name": "r²SCAN+U (U = 1.4 eV on Ti)", "program": "dft", "known_error": "On oxides and halides with a U in our tests, it missed measured formation enthalpies by 0.03 eV per atom and volumes by 1% on average. Its competing phases and elements may have used any of our builds. Put on one zero, their energies agreed within 0.13 meV per atom in nine of ten, but about one magnetic run in fifty ended in another state."}, "notes": ["The hull is built from a list of measured and predicted phases of these elements, in the same method. Most of those were relaxed by a learned potential and then loosely by DFT, which in a few left the potential's cell as it was.", "The energies of the metals with a U, and of O₂, F₂ and Cl₂, each have a shift that is fitted to measured formation enthalpies.", "A label such as O1 counts that element's sites, in the structure's order.", "The measured crystal that matches it was made under high pressure, and may be only metastable at normal pressure.", "The formation energy is relative to bcc Li, Ti's fitted energy, diamond Si and O₂'s fitted energy.", "In our tests on six oxides and oxyhalides of Ti or V with one d electron, the gap in r²SCAN with a U was 0.1 to 0.7 eV too narrow in three, but about 0.8 too wide in the three whose measured gaps are only 0.1 to 0.2 eV.", "r²SCAN+U can choose the wrong magnetic order, or give one to a crystal that really has none.", "A U can give moments to a compound with one d electron that really has none, as it does the metal SrVO₃, and VO₂, whose ions really pair."], "caution": "Some of these results are doubtful; see the notes after them.", "values": {"formation_energy_eV_per_atom": -3.061, "energy_above_hull_meV_per_atom": 0, "band_gap_eV": 1.82, "gap_is_direct": false, "least_direct_gap_eV": 1.85, "density_g_per_cm3": 3.21, "volume_Å3_per_atom": 10.71, "magnetic_order": "ferromagnetic", "kind_of_order_is_decided_in_this_method": false, "net_moment_μB_per_formula_unit": 1.0, "dimensions_of_bonding": 3, "is_polar": false, "nearest_neighbours_Å": {"Si–O": 1.6, "Ti–O": 1.97, "Li–O": 2.02}, "neighbours": {"Li": "6 O (2 at 2.02, 2 at 2.09 and 2 at 2.70 Å)", "Ti": "6 O (2 at 1.97, 2 at 2.09 and 2 at 2.14 Å) [TiO₆ octahedron, angles 81 to 98°]", "Si": "4 O (1 at 1.60, 2 at 1.63 and 1 at 1.64 Å) [SiO₄ tetrahedron, angles 106 to 116°]", "O1": "1 Si at 1.64 Å, 1 Li at 2.02 Å and 2 Ti at 2.09 and 2.14 Å", "O2": "1 Si at 1.60 Å, 1 Ti at 1.97 Å and 1 Li at 2.09 Å", "O3": "2 Si at 1.63 Å (143° apart) and 1 Li at 2.70 Å"}, "shortest_distances_of_other_pairs_Å": {"Li–Si": 2.98, "Li–Ti": 2.99, "Si–Si": 3.09, "Ti–Ti": 3.19, "Ti–Si": 3.27}, "lowest_mixture_of_other_formulas": [{"formula": "LiTiSiO4", "space_group": "Cmcm", "share_of_atoms": 0.7, "formation_energy_eV_per_atom": -3.021, "structure_is_from": "the Materials Project"}, {"formula": "SiO2", "space_group": "P3_221", "share_of_atoms": 0.3, "formation_energy_eV_per_atom": -3.12, "structure_is_from": "the Materials Project"}], "energy_above_that_mixture_meV_per_atom": -10}, "structure": {"cell": {"a": 9.617, "b": 8.879, "c": 5.335, "beta": 109.93}, "sites": [["Li", "4e", 0, 0.2503, 0.25], ["Ti", "4e", 0, 0.5987, 0.25], ["Si", "8f", 0.1992, 0.088, 0.7266], ["O", "8f", 0.1193, 0.4159, 0.1586], ["O", "8f", 0.1255, 0.2513, 0.6558], ["O", "8f", 0.1433, -0.0079, 0.4498]], "relaxed_in": "r²SCAN+U (U = 1.4 eV on Ti)", "before_relaxation": {"source": "a measured one from the Crystallography Open Database", "space_group": "C2/c", "cell": {"a": 9.691, "b": 8.744, "c": 5.317, "beta": 109.82}, "sites": [["Li", "4e", 0, 0.236, 0.25], ["Ti", "4e", 0, 0.5975, 0.25], ["Si", "8f", 0.202, 0.0888, 0.7285], ["O", "8f", 0.1186, 0.4155, 0.1567], ["O", "8f", 0.1307, 0.2555, 0.672], ["O", "8f", 0.1446, 0.0009, 0.4416]]}}, "measured": ["Measured at an unlisted temperature: a = 9.691 Å, b = 8.744 Å, c = 5.317 Å and β = 109.82° (Kopnin et al., Journal of Alloys and Compounds 354, L16, 2003; COD 1531568). That crystal was made under high pressure. The relaxed volume is 1.0% larger. In the measured cell, the relaxed fractional coordinates put every atom within 0.13 Å of its measured place."], "notes_on_the_results": {"notes": ["DFT reaches this structure both by itself and after a learned potential has taken the relaxation's first steps. Its relaxation looked for no distortion of lower symmetry, except any that an order of spins or orbitals brings. A separate calculation of its harmonic phonons, in the same method, gave an imaginary mode. That may mean that the crystal would distort at 0 K, but in a metal or a magnet it can also be only an error of that calculation. These values are for the structure as given.", "Through its 6 O, Li shares edges with 3 Ti and 2 Si, and corners with 4 Si. Through its 6 O, Ti shares edges with 3 Li and 2 Ti, and corners with 6 Si. Through its 4 O, Si shares an edge with 1 Li, and corners with 2 Li, 3 Ti and 2 Si (Si–O–Si 143°).", "Another structure of this formula, one from the Materials Project in space group Pbca, lies 2 meV per atom below the crystal, which counts as a tie, and has nearly the same volume.", "The magnetic order is undecided, since the lowest states are too close to rank with confidence.", "Occupations of the d shells' natural orbitals, out of 1 for each spin, with U = 1.4 eV on Ti: Ti, majority 0.98, 0.22, 0.20, 0.10 × 2 and minority 0.20, 0.19, 0.09 × 2, 0.06.", "The electrons with a U may settle in several states, and this is the lowest that a search found in this cell.", "The band gap is indirect, from a point near k = (0, 0.5, 0) to Γ. Both edges of the gap belong to the majority spin. The least direct gap within one spin lies at Γ. Here k is in the reciprocal axes of the conventional cell."]}, "run_times": {"relaxation_and_ground_state": ["The learned potential PET-MAD, first guess at the structure, which DFT may not use (20 atoms): 15 s on 4 vCPUs (Intel Xeon).", "r²SCAN+U single point, 11 runs (20 atoms, spin-polarised): from 8 s (30 k-points, light settings) to 19 s (48 k-points) on 4 vCPUs (AMD EPYC), summing to 2.4 min.", "r²SCAN+U single point, 13 runs (spin-polarised): from 7 s (20 atoms, 64 k-points, light settings) to 74 s (40 atoms, 120 k-points) on 16 vCPUs, summing to 4.0 min.", "r²SCAN+U search for the lowest filling of the orbitals, 3 runs (20 atoms, 12 k-points, spin-polarised, light settings): 7 to 84 s each on 4 vCPUs (AMD EPYC), summing to 2.5 min.", "r²SCAN+U relaxation, 2 runs (20 atoms, spin-polarised): 13 s (32 k-points, 6 steps) and 21 s (48 k-points, 10 steps) on 16 vCPUs.", "r²SCAN+U single point (20 atoms, 45 k-points, light settings): 7 s on 4 vCPUs (AMD EPYC).", "r²SCAN+U single point with band energies, 2 runs (20 atoms, 240 k-points, spin-polarised): 17 s (bands at 24 k-points) and 25 s (bands at 106 k-points) on 16 vCPUs (Intel Xeon).", "Together these used 1.7 vCPU-hours."]}}